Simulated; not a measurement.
{"formula": "CoPd2Te2", "space_group": "Ibam", "property": "surface energy and work function", "of": {"face": "(0 1 0)", "termination": "Te, with Pd at 0.40 Å beneath it as cut"}, "method": {"name": "r²SCAN on a slab", "program": "dft", "known_error": "In our r²SCAN tests on four faces of Fe and Ni, work functions were 0.25 to 1.0 eV too low, and Fe's mean surface energy matched measurement; other magnets' are untested."}, "notes": ["Those differ slightly, which adds to the error of any difference between the runs, and can by itself fail a check.", "The slab was started in the crystal's magnetic order, and no other was tried at the face.", "The surface stress is rough: in our test on one face of a metal, it went from 0.8 to 1.9 N/m with the mesh and the thickness.", "The moments are sizes, for each element's outermost atoms, however deep those lie. Each is within a sphere whose radius is about 0.4 of its atom's shortest bond, so a change in that bond at the face changes the value by that alone.", "The cut breaks 12.2 Pd–Te (2.85 Å) bonds per nm², for the two new faces together.", "The slab is bare and stoichiometric. A learned potential (PET-OMat) chose its cut and starting positions, from which r²SCAN relaxed it. A reconstruction may have been missed, and no other thickness was tried.", "The values leave out spin–orbit coupling.", "The remaining notes are on the crystal's structure and ground state.", "r²SCAN puts the magnetic metals Cr, Fe and Co too low in energy beside many of their compounds, so this crystal's energy above the hull may be too high."], "caution": "Some of these results are doubtful; see the notes after them.", "structure": {"cell": {"a": 6.307, "b": 11.152, "c": 5.219}, "sites": [["Co", "4a", 0, 0, 0.25], ["Pd", "8j", 0.1319, 0.3935, 0], ["Te", "8j", 0.2163, 0.1422, 0]], "relaxed_in": "r²SCAN", "starting_structure": "a calculated one from the Materials Project", "slab": {"atoms": 40, "thickness_A": 11.2, "surface_cell": {"a": 8.18, "b": 8.19, "gamma": 79.2}}}, "values": {"surface_energy_J_per_m2": 0.29, "work_function_eV": 4.62, "tensile_surface_stress_averaged_over_directions_N_per_m": 1.9, "outer_atoms_move_out_from_slab_middle_A": {"Te": 0.11}, "moment_within_spheres_of_topmost_atoms_μB": {"Co": 1.11}, "their_moment_within_spheres_in_the_crystal_μB": {"Co": 0.43}}, "ground_state": {"method": "r²SCAN", "program": "dft", "energy_above_hull_meV_per_atom": 72, "magnetic_order": "antiferromagnetic", "kind_of_order_is_decided_in_this_method": false}, "notes_on_the_results": {"notes": ["The atoms of so soft a crystal can stay where the learned potential left them, with forces under the limit, so the outer atoms' moves are unsure.", "The remaining notes are on the crystal's structure and ground state.", "The magnetic order is undecided, since the lowest states are too close to rank with confidence. DFT often gives a metal weak moments that the real one lacks, so this one's may not be real."]}, "run_times": {"this_property": ["The learned potential PET-OMat, first guess at the structure, which DFT may not use (20 atoms): 9 s on 4 vCPUs (Intel Xeon).", "The learned potential PET-OMat, screening and relaxations of candidate slabs, 3 runs (at most 96 atoms): from 59 s (1 face) to 2.4 min (11 faces) on 16 vCPUs (Intel Xeon), summing to 4.6 min.", "r²SCAN relaxation in a fixed cell (40 atoms, 25 k-points, spin-polarised, cell with vacuum, 4 steps): 6 s on one H100 GPU.", "r²SCAN single point (40 atoms, 49 k-points, spin-polarised, cell with vacuum): 16 min on 16 vCPUs (AMD EPYC).", "r²SCAN single point (20 atoms, 588 k-points, spin-polarised): 8 s on one H100 GPU.", "r²SCAN relaxation in a fixed cell, 2 runs (40 atoms, spin-polarised, cell with vacuum): 5.2 min (24 k-points, 12 steps) and 9.8 min (36 k-points, 5 steps) on 16 vCPUs (AMD EPYC).", "r²SCAN single point, 4 runs (spin-polarised): from 2.4 min (20 atoms, 576 k-points) to 17 min (40 atoms, 64 k-points, cell with vacuum) on 16 vCPUs, summing to 25 min.", "Together these used 16 vCPU-hours and 14 s of an H100.", "These runs were for 3 cuts of its faces together."]}}